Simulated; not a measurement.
{"formula": "LaAg4Ga2", "space_group": "Cmmm", "property": "optical response and colour of a metal", "method": {"name": "r²SCAN", "program": "dft", "known_error": "In our tests on 21 metals, its reflectance near 633 nm missed the measured one by 4 percentage points in the median, but by 19 to 28 in copper, TiN and AuAl₂, and in an earlier test by 38 in VN."}, "notes": ["The spectrum is that of independent particles, without local fields or spin–orbit coupling. The free electrons' damping isn't calculated, but taken as 0.1 eV. The transitions between bands are smeared by 0.1 eV, and their lifetimes, which would smooth peaks and dips, are left out.", "A reflectance is a flat surface's at normal incidence, and the colour is that of its mirror reflection in daylight. They and ε are means over polarisations. The film is free-standing and has that mean ε, and the sunlight is AM1.5G. The sphere is far smaller than the wavelength, and a value for a range is a mean over photon energy.", "r²SCAN puts the filled d bands of Ag too high, so any transitions from them begin too low, in a true metal by some tenths of an eV. r²SCAN misplaces the f levels of La, so the transitions from or to them are unreliable.", "The lowest plasmon is taken as the first energy at which ε₁ rises through zero with an ε₂ under 2, or under 5 if that zero is sharp. The strongest peak of energy loss can lie far higher. Over 8 eV ε₁ often grazes zero, so the plasmon can be many eV wide, and another zero could have counted. Its energy hasn't been tested against measurement."], "values": {"unscreened_plasma_energy_of_free_electrons_eV": 5.03, "least_unscreened_plasma_energy_over_polarisations_eV": 4.9, "polarisation_of_plasmon_and_onset": "none, as they are those of the mean ε", "lowest_plasmon_eV": 10.54, "interband_onset_eV": null, "reflectance_percent": {"450 nm": 55, "550 nm": 62, "633 nm": 62, "650 nm": 63}, "permittivity_at_633_nm": {"ε1": -7.1, "ε2": 16}, "interband_ε2": {"0.5 eV": 89, "0.75 eV": 48, "1 eV": 26, "1.25 eV": 20, "1.5 eV": 19, "2 eV": 16, "3 eV": 6.5, "5 eV": 7.3}, "plasmonic_quality_−ε1/ε2_at_633_nm": 0.43, "colour_CIELAB": {"L*": 83, "a*": -2, "b*": 6, "C*": 7}, "sunlight_absorbed_by_an_opaque_piece_percent": 35, "daylight_through_a_10_nm_film_percent": 30, "width_of_hyperbolic_range_eV": 0.0, "absorption_of_a_small_sphere_in_water_um2_per_um3": {"400 to 700 nm": 25, "700 to 1350 nm": 5.4}, "mean_interband_ε2_from_800_to_2500_nm": 36}, "structure": {"cell": {"a": 4.468, "b": 13.995, "c": 4.486}, "sites": [["La", "2a", 0, 0, 0], ["Ag", "4i", 0, 0.3155, 0], ["Ag", "4j", 0, 0.1861, 0.5], ["Ga", "4j", 0, 0.4123, 0.5]], "relaxed_in": "r²SCAN", "starting_structure": "a calculated one from the Alexandria database"}, "ground_state": {"method": "r²SCAN", "program": "dft", "energy_above_hull_meV_per_atom": 36, "magnetic_order": "none"}, "notes_on_the_results": {"notes": ["The free electrons' plasma energy is 5.03 eV (4.9 along a, 5.3 along b and 4.9 along c). The mean ε₁ first rises through zero at 3.69 eV, but with an ε₂ of 7.0 that is too damped to count as a plasmon. The lowest zero that is sharp, or has little loss, is the plasmon at 10.54 eV.", "Up to 8 eV, the mean ε₂ of the transitions between bands has a local peak of 8.0 at 4.1 eV. It is already over 1 at 0.3 eV, the lowest energy that is looked at, so no onset is given. A clear window, in which it stays under 1 just above the plasmon, is looked for only where the plasmon lies under 5 eV.", "At 633 nm, by axis, ε is −6.4 + 18i along a, −13 + 11i along b and −1.9 + 19i along c. Depending on the polarisation, it reflects 60% along a, 72% along b and 55% along c, a contrast of 17 points.", "The absorption of a small sphere of it in water has no strong, clear peak between 0.5 and 5 eV, but rises to 71 μm² per μm³ by 5 eV. The sphere's plasmon needs ε₁ near −3.5 and a small ε₂.", "From 3.55 eV to 4.60 eV, ε₁ is negative for one polarisation and positive for another, and that is the widest of several such stretches. But to count as hyperbolic it has to be larger in size than ε₂ in both, and no such range is 0.05 eV wide. Within that stretch it comes nearest at 3.75 eV, where ε is 0.53 + 7.8i along a, −0.45 + 5.8i along b and 0.66 + 8.0i along c."]}, "run_times": {"this_property": ["r²SCAN single point with independent-particle optics (7 atoms, 400 k-points, 100-point k-mesh for the optics, 112 bands, k·p interpolation between the k-points): 82 s on 4 vCPUs (AMD EPYC)."]}}